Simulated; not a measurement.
{"formula": "Pr2CuO4", "space_group": "I4/mmm", "property": "magnetic ordering temperature, exchange couplings and magnons", "method": {"name": "r²SCAN linear response, with a classical Monte Carlo", "program": "Our DFT code and UppASD 6.0.2", "known_error": "On insulators it came within a fifth of the measured ordering temperature for 10 of 16 in our first test, but within a quarter for only 3 of 11 in a second, where it gave 0.5 to 5 times the measured one."}, "notes": ["The spins are turned slightly, with all the electrons free to relax, and the energy is mapped on E = −Σ J e·e over pairs of unit vectors, so a positive J favours parallel spins.", "The response is on a k-mesh of 162 points, with 152 empty bands and a smearing of 0.05 eV.", "The response leaves out the U with which the crystal was relaxed.", "The Curie–Weiss temperature is much rougher than an ordering temperature, and can have the wrong sign where couplings compete.", "A coupling's neighbours are the number of such pairs that an atom of its first site has, on average.", "With the same couplings, quantum spins S would have mean-field and Curie–Weiss temperatures (S + 1)/S times as large as these classical ones.", "On Cu, r²SCAN's magnons are probably too high, as Sr₂CuO₂Cl₂'s are by over half.", "The remaining notes are on the crystal's structure and ground state.", "Pr is calculated as trivalent, with its 4f electrons held in the core, so their moment and levels are left out. Its PAW file is pslibrary's, regenerated with an added f projector that was set by agreement with VASP.", "Pr's filled 4f level can really lie above the anions' bands, and narrow the gap greatly.", "In our tests on ten oxides and oxychlorides of divalent Cu, the gap in r²SCAN with a U missed measured ones by 0.4 eV on average, and was from 1.0 too narrow to 0.4 too wide.", "r²SCAN+U can choose the wrong magnetic order, or give one to a crystal that really has none."], "caution": "Some of these results are doubtful; see the notes after them.", "values": {"neel_temperature_without_4f_moments_K": 130, "mean_field_temperature_without_4f_moments_K": 319, "curie_weiss_temperature_without_4f_moments_K": -333, "model_keeps_the_order": true, "magnon_bandwidth_meV": 485, "fastest_magnon_speed_km_per_s": 120, "mean_spins_with_what_they_induce_μB": {"Cu": 0.59}, "chief_couplings": [{"pair": "Cu–Cu", "distance_Å": 3.98, "neighbours": 4, "spins": "opposed", "J_meV": -18.2}, {"pair": "Cu–Cu", "distance_Å": 5.63, "neighbours": 4, "spins": "parallel", "J_meV": 7.5}, {"pair": "Cu–Cu", "distance_Å": 7.97, "neighbours": 4, "spins": "parallel", "J_meV": -9.7}, {"pair": "Cu–Cu", "distance_Å": 8.91, "neighbours": 8, "spins": "opposed", "J_meV": -1.7}, {"pair": "Cu–Cu", "distance_Å": 11.27, "neighbours": 2, "spins": "parallel", "J_meV": 4.7}, {"pair": "Cu–Cu", "distance_Å": 11.27, "neighbours": 2, "spins": "parallel", "J_meV": 3.5}]}, "structure": {"cell": {"a": 3.984, "c": 12.405}, "sites": [["Pr", "4e", 0, 0, 0.3514], ["Cu", "2a", 0, 0, 0], ["O", "4c", 0, 0.5, 0], ["O", "4d", 0, 0.5, 0.25]], "relaxed_in": "r²SCAN+U (U = 3 eV on Cu)", "starting_structure": "a measured one from the Crystallography Open Database"}, "measured": ["The measured magnetic order of its Cu atoms is antiferromagnetic, down to 1.5 K, by neutron scattering, on a polycrystal and a single crystal (Allenspach et al., The European Physical Journal B, 1989).", "The measured Néel temperature of its Cu atoms is 284 K, by neutron scattering (quoted by Tranquada, arXiv:cond-mat/0512115, 2005).", "A real order can be non-collinear, or repeat over a longer distance than any of the few arrangements that are calculated."], "ground_state": {"method": "r²SCAN+U", "program": "our DFT code", "energy_above_hull_meV_per_atom": 0, "magnetic_order_without_4f_moments": "antiferromagnetic"}, "notes_on_the_results": {"notes": ["In this calculation it is an insulator. That is judged on a k-mesh, between whose points so narrow a gap may close. The 4f spins of Pr are left out, since those electrons are held in the core. So these results are for the other spins alone. In the real crystal the 4f spins couple to those, which can change the order, its temperature and its magnons, most where the other spins' own couplings are weak.", "All of one atom's couplings add up to: Cu +82.4 meV. In such a sum each counts as positive where it favours this order. The model fades them out between 7 and 14 Å, and each sum is of the faded ones, though the chief couplings are given whole. In the model, parallel spins lie 84 meV per spin above this order, with the structure held.", "In the model this order is stable against every small turn, so no spiral, canting or other order lies lower.", "In one direction its order has next to no stiffness, since its layers or chains are hardly coupled or since couplings cancel, and a lone layer or chain of such spins never quite orders. So the Monte Carlo's figure is only an estimate: the temperature at which the order spreads across the finite sample that was simulated, or across one of its layers. Whether and where the real crystal orders would depend on its anisotropy and on quantum fluctuations, which are left out. Couplings that oppose this order cancel 31% of those that favour it. The Monte Carlo's figure is sensitive to errors in that share.", "The magnons are from linear spin-wave theory without anisotropy. The long waves' speed in the slowest direction couldn't be settled. The highest magnons lie above this calculation's gap of about 0.27 eV, though the theory assumes that they lie far below the electrons' own excitations. So their bandwidth may be far too high.", "The remaining notes are on the crystal's structure and ground state.", "Learned potentials relaxed some other structures of this formula and put them higher, and DFT didn't calculate them, so one may still be lower."]}, "run_times": {"this_property": ["Our DFT code, r²SCAN single point (14 atoms, 96 k-points, spin-polarised, light settings): 26 s on 4 vCPUs (AMD EPYC).", "Our DFT code, r²SCAN single point with exchange couplings (14 atoms, 162 k-points, spin-polarised): 3.0 min on 16 vCPUs (AMD EPYC).", "UppASD, classical Heisenberg Monte Carlo temperature scan with the model's ground state and spin waves (2 spins and 118 couplings per cell, supercells of some thousands of spins): 58 s on 16 vCPUs (AMD EPYC).", "Together these used 65 vCPU-minutes."]}}